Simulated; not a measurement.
{"property": "adsorption energy", "adsorbate": "SiH4", "adsorbate_name": "silane", "adsorbate_formula": "H4Si", "surface": "bare Cu(111)", "series": ["Adsorption of the hydrides of Si, P, S and Cl on bare Cu(111), changing the element", "Adsorption of the chlorosilanes on bare Cu(111), changing the number of Cl", "Adsorption of the methylsilanes on bare Cu(111), changing the number of methyl groups", "Adsorption of the dimethylaminosilanes on bare Cu(111), changing the number of amino groups", "Adsorption of the silanes on bare Cu(111), changing the number of Si", "Adsorption of the compounds SiX4 on bare Cu(111), changing the ligands", "Adsorption of the compounds MH4 on bare Cu(111), changing the central atom M", "Adsorption of SiH4 on the close-packed faces of bare metals, changing the metal", "Adsorption of SiH4 on bare Cu, changing the face", "Adsorption of SiH4 on the metals, nitrides and oxides that meet in selective deposition, changing the surface"], "definition": "The energy of the slab with one adsorbate, less those of the relaxed clean slab and the free adsorbate, so that a negative one means binding. It has no zero-point, thermal or spin–orbit term.", "method": "Plane-wave PAW DFT, with a dipole correction and Gaussian smearing of 0.2 eV, extrapolated to none. r²SCAN+rVV10 relaxed the slabs at a cutoff of 570 eV with a shifted 2×2 mesh, and their energies are single points with a shifted 4×4 mesh. rev-vdW-DF2, vdW-DF2 and RPBE each relaxed the lowest structure and its references again, with no search of its own (so a looser form may be lower in it) and with the slab scaled to its own lattice, at 510 eV (570 for vdW-DF2). The free adsorbate is in a box, at Γ with 0.01 eV of smearing. The DFT code's cutoffs are the middle of a smooth edge, and its single points have its search for lower electronic states. The slab's runs have no spin.", "slab": "The slab was cut from the bulk crystal, with 4 atomic layers. The lowest 2 are held at the bulk's places. Its cell has 64 Cu, and one adsorbate on one side, which is 1.14 per nm².", "search": "The learned potential PET-MAD with D3 and another learned potential proposed poses from 208 starts and 60 further moves. DFT took a few steps in 10 trials, and went on to relax 5. The search was for the whole molecule, and didn't look for its reactions, whose products may lie much lower. Starts were put in contact, so a barrier may lie between the gas and a structure here.", "known_errors": "Against 16 measured energies of NH₃ and small organic molecules on Cu, Ag, Au and Pt, r²SCAN+rVV10 failed our check. It missed them by 0.22 eV on average (31% of their mean), always binding too strongly, and changes between like cases by 0.22 eV (42%). The other methods' errors in the energies were 11% in rev-vdW-DF2, 34% in vdW-DF2 and 55% in RPBE (4 cases). None of those adsorbates had Si. Against the RPA on its own structures, on Cu, Ru, Mo and TiN, r²SCAN+rVV10 bound molecules more strongly by 0.42 eV on average (44%, in 38 cases), and atoms and radicals by 0.45 eV (12%, in 17). rev-vdW-DF2 did so by 21% and 13%. In 70 random cases, two searches that were at least as thorough as this one differed by over 0.05 eV in five (by up to 1.2 eV, or about 50%), and in a sixth only one of them found a minimum with the molecule whole. So a lower structure is missed in a few per cent or more. In 25 cases, 1.3 to 2 times the area moved the energy by 0.02 eV on average (1%), and 0.19 at most. On ten metallic faces two more held layers moved CO's and O's energies by 0.06 eV on average (2%), and by 0.13 at most.", "adsorption_energy_eV": {"r²SCAN+rVV10": -0.6, "rev-vdW-DF2": -0.28, "vdW-DF2": -0.19, "RPBE": 0.27}, "agreement": "The functionals disagree on the sign, which is negative only in r²SCAN+rVV10, rev-vdW-DF2 and vdW-DF2. They span 0.87 eV, or 145% of r²SCAN+rVV10's value.", "in_r²SCAN+rVV10": {"geometry": {"about": "A bond here is a distance within 0.4 Å of the sum of two covalent radii, or 0.3 Å with H.", "binding": "Its Si is bonded to 2 Cu of the surface; 2 of its H are each bonded to 1 Cu of the surface.", "bonds_to_the_surface": {"adsorbate Si (which had bonds to 4 H) to surface Cu": {"ang": [2.36, 2.36], "bond_index_ICOBI": [0.24, 0.23]}, "adsorbate H (which had bonds to 1 Si) to surface Cu": {"ang": [1.61, 1.61], "bond_index_ICOBI": [0.12, 0.12]}}, "height_of_its_lowest_Si_over_the_outermost_Cu_ang": 2.06, "its_most_changed_bonds_free_and_adsorbed_ang": {"Si–H": [[1.481, 1.68], [1.481, 1.678], [1.481, 1.486], [1.481, 1.485]]}, "largest_move_in_the_slab_but_for_H_ang": {"Cu": 0.1}, "shortest_distance_to_its_periodic_images_ang": 6.81}, "parts_of_the_energy_eV": {"straining_the_slab": 0.06, "straining_the_adsorbate": 1.34, "joining_the_two_in_those_shapes": -2.0}, "rVV10's_term_within_the_whole_eV": -0.26, "bader_charges_e": {"net_on_the_adsorbate's_atoms": -0.08, "at_its_closest_bonds_before_and_after": {"adsorbate Si (which had bonds to 4 H)": [2.77, 2.31], "adsorbate H (which had bonds to 1 Si)": [-0.69, -0.52], "surface Cu": [-0.03, 0.0]}}, "dipole_of_the_free_adsorbate_debye": 0.0, "work_function_clean_and_covered_eV": [4.93, 4.63], "d_band_centre_of_the_clean_site_from_the_fermi_level_eV": {"Cu": -2.6}, "vibrations": {"about": "Harmonic and unscaled. The slab is fixed but for atoms bonded to the adsorbate (unless 6.5 or more times as heavy as their partner), so some modes are partly the slab's. The zero-point change is with all of it fixed. The adsorbed list has only modes with over 12% of their kinetic energy on the adsorbate. Modes against the surface are rough, and those under 100 cm⁻¹ aren't listed.", "free_per_cm": [2243, 2243, 2242, 2233, 977, 977, 908, 907, 907], "adsorbed_per_cm": [2192, 2188, 1458, 1434, 1137, 1090, 896, 794, 598, 536, 337, 270, 254, 220, 124], "change_of_zero_point_energy_on_adsorption_eV": -0.02}, "other_relaxed_structures": [{"binding": "Its Si is bonded to 3 Cu of the surface; 3 of its H are each bonded to 1 Cu of the surface.", "closest_bonds": ["adsorbate Si (which had bonds to 4 H) to surface Cu, 2.38 Å", "adsorbate Si (which had bonds to 4 H) to surface Cu, 2.38 Å"], "energy_from_the_same_zero_eV": -0.57}, {"binding": "Its Si is bonded to 3 Cu of the surface; 3 of its H are each bonded to 1 Cu of the surface.", "closest_bonds": ["adsorbate Si (which had bonds to 4 H) to surface Cu, 2.33 Å", "adsorbate Si (which had bonds to 4 H) to surface Cu, 2.33 Å"], "energy_from_the_same_zero_eV": -0.53}], "structure": {"about": "In Å, from the slab's nearest atom, with z along the outward normal.", "cell_ang": [[10.07, 0.0, 0.0], [-5.035, 8.721, 0.0], [0.0, 0.0, 23.0]], "adsorbate": ["Si 0.62 -1.14 1.98", "H -0.16 0.29 1.58", "H 1.42 -2.56 1.57", "H -0.45 -1.74 2.82", "H 1.66 -0.56 2.87"], "nearest_atoms_of_the_slab": ["Cu 0.00 0.00 0.00", "Cu 1.28 -2.23 -0.01", "Cu 2.54 -4.40 -0.10", "Cu -1.25 2.17 -0.09", "Cu 0.00 -4.41 -0.11", "Cu 1.28 2.18 -0.11", "Cu -2.54 -0.03 -0.11", "Cu 3.82 -2.21 -0.10", "Cu -1.28 -2.22 -0.11", "Cu 2.56 -0.01 -0.11", "Cu 1.28 -3.66 -2.11", "Cu -1.22 0.68 -2.11"]}}, "as_the_other_functionals_relaxed_it": {"rev-vdW-DF2": {"lattice_longer_by_percent": 1.3, "bond_from_its_Si_to_Cu_ang": 2.42}, "vdW-DF2": {"lattice_longer_by_percent": 5.4, "binding": "No atom of it is within bonding distance of the surface, and it has no ordinary hydrogen bond.", "distance_from_its_Si_to_Cu_ang": 4.04}, "RPBE": {"lattice_longer_by_percent": 3.2, "binding": "2 of its H are each bonded to 1 Cu of the surface; its Si is bonded to 2 Cu of the surface.", "bond_from_its_H_to_Cu_ang": 1.66}}, "orbital_levels_from_the_vacuum_eV": {"about": "An empty level within 1.2 eV of the vacuum is left out.", "r²SCAN+rVV10": {"free_adsorbate": {"highest_filled": -8.83}}}, "runs_below": "They are those on the slab with its adsorbate, and any that ran out of memory. The references' had like inputs, and are left out with their warnings. The first steps were stopped after six on purpose, which the DFT code can call a failure.", "run_times": ["relaxations with a learned potential, and not DFT, 2 runs (69 atoms): 1 to 17 s each on one shared H100.", "anneals by molecular dynamics, and relaxations with a learned potential, and not DFT (69 atoms): 22 s on one shared H100.", "search for poses with the learned potential PET-MAD-S 1.6.0 and D3 (69 atoms): 678 s on 16 vCPUs (AMD EPYC).", "r²SCAN+rVV10 first steps from several poses in the DFT code, 3 runs (69 atoms): 207 to 349 s each on 8 vCPUs (AMD EPYC).", "r²SCAN+rVV10 relaxation, 2 runs (69 atoms): 47 to 129 s each on 8 vCPUs (AMD EPYC).", "r²SCAN+rVV10 forces at displaced structures, for vibrations, in the DFT code, 2 runs (69 atoms): 1,488 to 2,042 s each on 8 vCPUs (AMD EPYC).", "r²SCAN+rVV10 single point, 5 runs (69 atoms): 253 to 619 s each on 8 vCPUs (AMD EPYC).", "rev-vdW-DF2 relaxation (69 atoms): 73 s on 8 vCPUs (AMD EPYC).", "rev-vdW-DF2 single point (69 atoms): 95 s on 8 vCPUs (AMD EPYC).", "vdW-DF2 relaxation (69 atoms): 296 s on 8 vCPUs (AMD EPYC).", "vdW-DF2 single point (69 atoms): 63 s on 16 vCPUs (AMD EPYC).", "RPBE relaxation (69 atoms): 65 s on 8 vCPUs (AMD EPYC).", "RPBE single point (69 atoms): 36 s on 16 vCPUs (AMD EPYC)."]}